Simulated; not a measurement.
{"formula": "Hf4FeCo3", "space_group": "I4/mmm", "property": "magnetocrystalline anisotropy and orbital moments", "method": {"name": "r²SCAN with spin–orbit coupling, in the projected form, by second variation, summed by tetrahedra", "program": "dft", "known_error": "On 20 ferromagnetic metals in our tests, given their measured structures and orders, it had the measured easy direction for 16 and the anisotropy constant within a factor of two for 10, but another order can reverse its sign. r²SCAN has no unique form for spins that can tilt. On 60 random magnets with small cells, in the DFT code but with smearing, older PAW data and coarser k-meshes, the spin–orbit part in its multicollinear form, which we trust less, differed from the projected form's by a median of 21%, and had the other sign for 6. In the projected form, second variation came within 10% of self-consistent runs for 56 of the 58 of those that had both."}, "notes": ["With so heavy an element, second variation can be a third off a self-consistent result.", "The anisotropy is for 0 K, and includes the dipolar energy. We haven't tested the orbital moments against measurements.", "An element's sites are numbered as they come in the structure.", "The remaining notes are on the crystal's structure and ground state.", "r²SCAN puts the magnetic metals Cr, Fe and Co too low in energy beside many of their compounds, so one that has been made can seem unstable, most of all where that element is among its competing phases.", "r²SCAN can give a metal moments that are too large, or that the real one lacks, and can choose the wrong order."], "caution": "Some of these results are doubtful; see the notes after them.", "structure": {"cell": {"a": 4.473, "c": 12.644}, "sites": [["Hf", "8g", 0, 0.5, 0.1241], ["Fe", "2a", 0, 0, 0], ["Co", "2b", 0, 0, 0.5], ["Co", "4e", 0, 0, 0.2506]], "relaxed_in": "r²SCAN", "starting_structure": "a calculated one from the Alexandria database"}, "values": {"anisotropy_constant_MJ_per_m3": -0.11, "anisotropy_energy_meV_per_magnetic_atom": -0.022, "easy_plane_at_right_angles_to": "c", "direction_is_clear_of_the_k_point_error": false, "spin_magnetisation_T": 0.29, "orbital_moments_μB": {"spins along c": {"Hf": -0.02, "Fe": 0.021, "Co1": 0.066, "Co2": 0.064}, "spins along a": {"Hf": -0.021, "Fe": 0.022, "Co1": 0.065, "Co2": 0.065}}}, "ground_state": {"method": "r²SCAN", "program": "dft", "energy_above_hull_meV_per_atom": 7, "magnetic_order": "ferromagnetic"}, "notes_on_the_results": {"notes": ["Spin–orbit coupling is added to the collinear state by second variation. In r²SCAN the spin moments within atomic spheres are Hf −0.24, Fe 1.31, Co1 1.38, Co2 1.38 μB. The magnetic atoms are taken to be those of Fe, Co1 and Co2.", "The spins come out lying in the plane at right angles to c. Along c they cost 0.0221 meV per magnetic atom more, so K = −0.112 MJ/m³, to within about 0.187 from the k-points and how they are summed. K is too near its error, so which direction is easier isn't settled.", "In meV per magnetic atom, the energy along a less that along c is made of +0.011 from spin–orbit coupling in second variation with smearing, −0.033 from removing the smearing and +0.000 from the dipolar fields between the atoms (without a sample's shape). Half the change in each element's spin–orbit energy is Hf +0.037, Fe −0.008, Co +0.000. That splits what two elements cause together equally between them, and would add up to the first part if second order were exact. Here the shares add up to +0.030, which is far from it, so they are at best a rough guide to which element causes the anisotropy.", "Orbital moments are means over a site's atoms, projected on orthogonalised (Löwdin) atomic orbitals, in second variation, and positive where parallel to the atom's spin.", "The anisotropy field 2|K|/M would be 0.98 T, but no field, magnetic hardness or energy product is given as a value, since K's sign isn't settled.", "The dipolar part is summed over the spin density of the run without spin–orbit coupling. It leaves out each atom's field on itself, taking an atom to be all the points that lie nearest to it.", "In its projected form, r²SCAN sees the spin density only along the direction that is being tested, so a tilt of the spins away from that direction has no exchange field.", "By the DFT code's own check, second variation's spin–orbit part may be off even in sign, through terms of higher order in the coupling or too coarse a k-mesh.", "The finest k-mesh has 11,664 points. The directions' energies are summed on it by tetrahedra, which have no smearing but converge more slowly with the k-mesh. The density, the spin and orbital moments and the elements' shares have a Gaussian smearing of 0.1 eV. The PAW data and the cutoff, of 561 eV, are the defaults of the DFT code."]}, "run_times": {"this_property": ["r²SCAN single point (8 atoms, 432 k-points, spin-polarised): 91 s on 4 vCPUs (Intel Xeon).", "NumPy and SciPy, dipolar sum over the spin density: 6 s on 4 vCPUs (Intel Xeon).", "r²SCAN single point with force-theorem magnetic anisotropy, continued from the converged state, 2 runs (8 atoms, 432 k-points, spin-polarised): 8.4 min (3,456-point k-mesh for the non-self-consistent bands) and 23 min (11,664-point k-mesh for the non-self-consistent bands) on 4 vCPUs (Intel Xeon).", "Together these used 2.2 vCPU-hours."]}}